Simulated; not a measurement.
{"property": "binding of a point defect to a dislocation", "host": "SiC", "host_structure": "4H", "dislocation": "basal 90° Shockley partial", "burgers_vector": "1/3⟨1-100⟩, 1.78 Å long", "line": "⟨11-20⟩", "glide_plane": "(0001)", "core": "C core", "form": "glide set, with the double-period reconstruction", "defect": "interstitial Al", "series": ["Interstitials at the basal 90° Shockley partial (C core; double period) in 4H-SiC, by defect", "Interstitial Al at the dislocations of 4H-SiC, by dislocation"], "definition": "The defect's energy in the perfect crystal less that at its best place found at the core, each over the same cell without it, so that a positive value means attraction. The defect is defined by the atoms added and removed, and may take any shape. The main value has the Fermi level at the middle of each method's own gap, and on each side the charge that HSE06 makes stable there, among those found. The cores' own bands keep their filling.", "cell": "A periodic cell of 896 atoms, 12.3 Å long along the line, has two straight dislocations of opposite sign, joined by a ribbon of single Shockley stacking fault. Each lies 19 Å from the nearest other, and the cell was strained to cancel its mean stress, except along the line. The two cores are chemically unlike. One dislocation takes the defect.", "method": "Plane-wave PAW DFT in our DFT code, at 0 K, with no vibrations or spin–orbit coupling. Every run has a cutoff of 330 eV (the middle of its fade, and below the program's default for many elements) and Gaussian smearing of 0.01 eV. r²SCAN relaxed the structures, at its own lattice. The values in HSE06 and a dielectric-dependent r²SCAN hybrid (15.1% exact exchange, which is 1/ε∞ in r²SCAN) are single points on those. Each supercell's energy follows our DFT code's search for lower electronic states, magnetic ones included. The reference is a perfect supercell of 896 atoms with the same length along the line. Forces are under 0.02 eV/Å, at the k-point (¼, ¼, ¼). Charged cells have Kumagai and Oba's correction, with r²SCAN's static permittivity (a mean of 10.0), and the two cells are aligned by the potential at the atoms farthest from the cores. A charge counts only where our own test finds its carriers bound to the defect, and not spread through the cell or along a core. A carrier that only a hybrid's own relaxation would trap is missed.", "search": "At the core the learned potential PET-MAD made 96 relaxations, from unlike hollows and other places and from random leaps. At each charge of the main search another learned potential relaxed 76 starts. In 232 more in all, the interstitial had changed places with a near atom. DFT relaxed 25 structures: the lowest of those, and at other charges its own lowest and some with a bond opened. The perfect crystal was searched likewise, with 24 in DFT.", "known_errors": "This kind of calculation missed its small check against measurements. In Si, r²SCAN binds neutral O 44% and neutral B 90% more strongly than measured, and neutral Au 53% more weakly, though measurements average over sites. A weaker check of sites, mostly against images of nitride alloys, passed with 9 of 10: in eight cases in GaN, AlN and diamond (four from one experiment) r²SCAN puts the solute on the observed side of the core, as its size alone would, and in GaN it picks the dislocation that gathers more Al, but not the one that gathers more Mg. Binding energies in other hosts, and the charge levels, are unchecked. In 15 repeats, a cell with 1.8 times the atoms changed r²SCAN's binding by 0.025 eV (3%) on average, and by up to 0.08 eV (20%) for a charged dopant in GaAs. In 5, a longer line changed it by 0.016 eV (1%) on average. In 29 random cases, two searches from different seeds, one twice as wide and neither with exchanges of atoms, gave main values within 0.05 eV in 25. For a vacancy and an interstitial in SiC they differed by 0.6 and 0.7 eV (19 and 66%). In 6 cases the energy at some charge differed by over 0.1 eV, so the other charges and the levels are less sure. On 67 bindings in 14 semiconductors, r²SCAN in VASP differed by 0.024 eV (2%) on average, and at most by 0.18 eV (43%), for Cu in InP. That leaves out five in which VASP ended in another spin state, and those in which it gave no value. In 58 tests of r²SCAN, PBEsol and RPBE on small cells, these settings gave forces within 0.5% of those at 600 eV with the default cores.", "charge": {"at_the_core": 1, "in_the_perfect_crystal": 3}, "binding_energy_eV": {"r²SCAN": 3.79, "HSE06": 3.46, "dielectric-dependent r²SCAN hybrid": 3.73}, "agreement": "All find attraction. They span 0.33 eV, or 9% of their mean size.", "by_charge": {"+3": {"r²SCAN at the core": "5 C at 1.91–2.26 Å, 0.0 μB", "r²SCAN in the perfect crystal": "4 C at 1.89 Å, 0.0 μB", "binding_eV": {"r²SCAN": 1.74, "HSE06": 1.76}}, "+2": {"r²SCAN at the core": "4 C at 1.86–2.24 Å, 1.0 μB", "r²SCAN in the perfect crystal": "4 C + 3 Si at 1.89–2.35 Å, 1.0 μB", "binding_eV": {"r²SCAN": 3.42}}, "+1": {"r²SCAN at the core": "4 C at 1.84–2.27 Å, 0.0 μB", "r²SCAN in the perfect crystal": "4 C + 1 Si at 1.89–2.36 Å, 0.0 μB", "binding_eV": {"r²SCAN": 4.71, "HSE06": 4.67}}, "0": {"r²SCAN at the core": "4 C at 1.98–2.27 Å, 1.0 μB", "r²SCAN in the perfect crystal": "5 C + 1 Si at 1.84–2.29 Å, 1.0 μB, and metastable, as freeing carriers to a band gains 0.21 eV"}, "−1": {"r²SCAN at the core": "4 C at 1.99–2.24 Å, 0.0 μB", "r²SCAN in the perfect crystal": "leaves electrons in a band"}}, "charge_levels": {"about": "Transitions between the charges that count, in eV above the perfect crystal's valence edge, so with no shallow, hydrogen-like ones. HSE06 has only the charges that r²SCAN makes stable, or nearly so, in or near its gap, at the core or in the crystal. The core's are given only within the window in which the clean core stays neutral, as judged by the clean array's bands and by opening a bond to trap two carriers.", "r²SCAN": {"crystal's_gap": 2.61, "in_the_perfect_crystal": {"+3/+1": 1.76}, "window": [0.48, 2.4], "at_the_core": {"+1/−1": 1.26}, "binding_eV_with_the_Fermi_level_at_the_window's_ends": [2.14, 6.99]}, "HSE06": {"crystal's_gap": 3.14, "in_the_perfect_crystal": {"+3/+1": 2.18}, "window": [0.49, 2.91], "at_the_core": {"+3/+1": 0.72, "+1/−1": 1.75}, "binding_eV_with_the_Fermi_level_at_the_window's_ends": [1.76, 6.99]}}, "by_place": {"about": "r²SCAN's binding at each unlike place that it relaxed, with the charge +1 there and in the perfect crystal. It leaves out 1 where the defect didn't hold that charge or the other dislocation changed, which may be lower.", "columns": ["x from the core's middle (Å)", "y", "the clean site's volume (% over the crystal's)", "nearest atoms", "binding (eV)"], "rows": [[-1.3, 1.2, 1.5, "4 C at 1.84–2.27 Å", 4.71], [1.2, 1.1, 1.0, "4 C at 1.85–2.30 Å", 4.43], [-0.9, 3.3, 4.9, "4 C at 1.91–2.20 Å", 4.41], [0.9, 0.6, -0.3, "4 C + 1 Si at 1.86–2.29 Å", 4.36], [-1.0, 0.6, -1.0, "4 C + 1 Si at 1.85–2.29 Å", 4.04], [-1.4, 1.2, 3.8, "4 C + 1 Si at 1.85–2.29 Å", 3.81], [-1.6, 0.6, 2.6, "4 C + 1 Si at 1.84–2.26 Å", 3.7], [-1.7, 1.8, 2.9, "5 C at 1.93–2.26 Å", 2.41]]}, "structures_in_r²SCAN": {"about": "Of the main states. Atoms are given in Å from the guest, with z along the line, and at the core y normal to (0001). The crystal's nearest neighbours are 1.89 Å apart. An interstitial's clean site is the six nearest atoms of the clean cell. A Löwdin charge depends on its basis, and suits only a comparison of the two places.", "clean_core": {"period_ang": 6.16, "in_6.16_ang_of_line": {"rings_of_3_4_5_or_7_atoms": {"5": 4, "7": 8}, "atoms_without_their_four_usual_neighbours": {"C bonded to 1 C and 3 Si": 4}}, "shortest_and_longest_bonds_ang": {"Si–C": [1.82, 2.0], "C–C": [1.68, 1.69]}, "least_and_greatest_bond_angle_deg": [92, 136]}, "at_the_core": {"ang_from_the_core's_middle": 1.8, "side": "away from the extra half-plane (stretched)", "clean_site's_Voronoi_volume_percent_over_the_crystal's": 1.5, "electron's_potential_energy_at_the_clean_site_over_the_far_atoms'_eV": -0.34, "nearest_atoms": "4 C at 1.84–2.27 Å", "host_atoms_that_moved_over_0.3_bonds": 2, "Lowdin_charge_e": 0.91, "moment_added_to_the_cell_muB": 0.0, "charge_correction_eV": 0.07, "atoms": ["Al 0.00 0.00 0.00", "C -1.33 -1.22 -0.36", "C 1.30 -1.18 0.86", "C 1.37 1.36 -0.46", "C -1.43 1.35 1.13", "Si 2.18 -0.65 -0.64", "Si -1.95 -0.58 1.27", "Si 0.44 2.12 1.21", "Si 0.91 -0.51 2.51", "Si -1.91 -0.50 -1.91", "C -1.49 1.40 -1.89", "Si 0.38 2.02 -1.99", "C -0.93 -1.13 2.75", "Si -2.39 2.07 -0.37", "C 1.28 1.38 2.68", "Si -1.21 -3.04 -0.40"]}, "in_the_perfect_crystal": {"nearest_atoms": "4 C at 1.89 Å", "host_atoms_that_moved_over_0.3_bonds": 0, "Lowdin_charge_e": 0.89, "moment_added_to_the_cell_muB": 0.0, "charge_correction_eV": 0.64, "atoms": ["Al 0.00 0.00 0.00", "C -0.89 0.63 -1.54", "C -0.89 0.63 1.54", "C 0.00 -1.89 0.00", "C 1.78 0.63 0.00", "Si 0.97 1.38 1.67", "Si 0.97 1.38 -1.67", "Si -0.97 -1.39 -1.67", "Si -0.97 -1.39 1.67", "Si -1.94 1.38 0.00", "Si 1.94 -1.39 0.00"]}}, "run_times": ["r²SCAN relaxation of the host alone in the dipole's cell, with a search for lower electronic states, in our DFT code (896 atoms): 516 s on 32 vCPUs (AMD EPYC).", "a search of a defect's sites and shapes, with the learned potential PET-MAD, 2 runs (896 atoms): 431 to 542 s each on 16 vCPUs (AMD EPYC, Intel Xeon).", "r²SCAN relaxation of the defect in the dipole's cell, with a search for lower electronic states, in our DFT code, 25 runs (897 atoms): 33 to 190 s each on one H100.", "relaxations with a learned potential, and not DFT, 18 runs (897 atoms): 14 to 63 s each on one shared H100.", "r²SCAN relaxation of the host after the guest has left, in the dipole's cell, with a search for lower electronic states, in our DFT code, 5 runs (896 atoms): 34 to 70 s each on one H100.", "HSE06 single point of the defect in the dipole's cell, with a search for lower electronic states, in our DFT code, 5 runs (897 atoms): 61 to 73 s each on one H100.", "HSE06 single point of the host alone in the dipole's cell, with a search for lower electronic states, in our DFT code (896 atoms): 58 s on one H200.", "r²SCAN relaxation of carriers that the clean core traps, in the dipole's cell, with a search for lower electronic states, in our DFT code, 2 runs (896 atoms): 707 to 1,144 s each on 32 vCPUs (AMD EPYC).", "HSE06 single point of carriers that the clean core traps, in the dipole's cell, with a search for lower electronic states, in our DFT code (896 atoms): 91 s on one H200.", "dielectric-dependent r²SCAN hybrid single point of the defect in the dipole's cell, with a search for lower electronic states, in our DFT code (897 atoms): 86 s on one H100.", "dielectric-dependent r²SCAN hybrid single point of the host alone in the dipole's cell, with a search for lower electronic states, in our DFT code (896 atoms): 86 s on one H100.", "r²SCAN relaxation of the host alone in the perfect supercell, with a search for lower electronic states, in our DFT code (896 atoms): 455 s on 32 vCPUs (AMD EPYC).", "r²SCAN relaxation of the defect in the perfect supercell, with a search for lower electronic states, in our DFT code, 24 runs (897 atoms): 32 to 160 s each on one H100.", "HSE06 single point of the defect in the perfect supercell, with a search for lower electronic states, in our DFT code, 3 runs (897 atoms): 63 to 69 s each on one H100.", "HSE06 single point of the host alone in the perfect supercell, with a search for lower electronic states, in our DFT code (896 atoms): 61 s on one H200.", "dielectric-dependent r²SCAN hybrid single point of the defect in the perfect supercell, with a search for lower electronic states, in our DFT code (897 atoms): 84 s on one H100.", "dielectric-dependent r²SCAN hybrid single point of the host alone in the perfect supercell, with a search for lower electronic states, in our DFT code (896 atoms): 88 s on one H100."]}